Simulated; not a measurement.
{"formula": "Ta4Fe7Si6", "space_group": "Im-3m", "property": "orbital make-up of the electronic states", "method": {"name": "r²SCAN, with Löwdin's projections of the states", "program": "our DFT code", "known_error": "In our tests on 61 crystals, our DFT code and VASP agreed within 0.05 eV on a centre and 1 point on a share nine times in ten, but another choice of orbitals often changes a share by 10 to 60% of itself, and typically moves a centre by 0.1 eV, or by 0.3 for an early metal's d and 0.7 for a metal's p."}, "notes": ["Our DFT code projects the states on free atoms' orbitals, made orthogonal by Löwdin's method, and our own script averages over energy, so counts and shares are approximate.", "A shell's centre is the mean energy of the middle 80% of its filled states, over all its element's atoms, and its marks are the means around their 10% and 90% points. Its count includes its share of the bonds, so a formally empty shell has one too.", "Energies are from the Fermi level, and states are counted down to −12 eV, or −17 for Ta 5d and Si 3p. A shell may have gaps between its marks, so its centre is a mean and needn't be a level. Weight in a distant band can pull a mark far out, and the centre too.", "Densities of states are of both spins, and are converged to about 5%, except beside narrow peaks and in dips. Those at the Fermi level are averaged over about 0.1 eV, so beside a steep edge they take in its tail.", "The rest of the states lies in shells that aren't named, such as most elements' outer s, or in no orbital, as between the atoms. Most metals' empty p shells aren't projected on, so their neighbours' counts and shares take in part of that weight.", "These states are calculated without spin–orbit coupling, which would split Ta 5d.", "The remaining notes are on the crystal's structure and ground state.", "r²SCAN puts the magnetic metals Cr, Fe and Co too low in energy beside many of their compounds, so one that has been made can seem unstable, most of all where that element is among its competing phases.", "r²SCAN can give a metal moments that are too large, or that the real one lacks, and can choose the wrong order."], "caution": "The crystal's structure or ground state is in some doubt; see the notes after the results.", "structure": {"cell": {"a": 7.563}, "sites": [["Ta", "8c", 0.25, 0.25, 0.25], ["Fe", "2a", 0, 0, 0], ["Fe", "12d", 0.25, 0, 0.5], ["Si", "12e", 0.3138, 0, 0]], "relaxed_in": "r²SCAN", "starting_structure": "a calculated one from the Alexandria database"}, "values": {"filled_shells": {"Ta 5d": {"electrons_per_atom": 4.1, "centre_eV": -3.56, "lower_mark_eV": -7.2, "upper_mark_eV": -1.3}, "Fe 3d": {"electrons_per_atom": 7.0, "centre_eV": -2.41, "lower_mark_eV": -4.8, "upper_mark_eV": -0.8}, "Si 3p": {"electrons_per_atom": 3.0, "centre_eV": -4.55, "lower_mark_eV": -7.7, "upper_mark_eV": -1.9}}, "states_at_the_fermi_level_per_eV_per_atom": 0.27, "mean_states_per_eV_per_atom_in_ranges_from_the_fermi_level": {"−1.5 to 0 eV": 0.66, "−0.3 to 0 eV": 0.16, "0 to 0.3 eV": 0.56, "0 to 1.5 eV": 0.79}, "shares_at_the_fermi_level_percent": {"Fe 3d": 64, "Ta 5d": 23, "Si 3p": 9, "the rest": 4}, "states_at_the_fermi_level_per_eV_per_atom_of_its_element": {"Ta 5d": 0.26, "Fe 3d": 0.42, "Si 3p": 0.071}}, "ground_state": {"method": "r²SCAN", "program": "our DFT code", "energy_above_hull_meV_per_atom": 104, "magnetic_order": "antiferromagnetic"}, "notes_on_the_results": {"notes": ["Within 1.5 eV of the Fermi level the density of states, per eV and atom and averaged over about 0.1 eV, is highest (1.21) at −1.45 eV. Within 1.5 eV of the Fermi level it is lowest (0.14) at −0.20 eV.", "The remaining notes are on the crystal's structure and ground state.", "In its magnetic order, a distortion strains the crystal by up to 0.4% and shifts atoms by up to 0.03 Å, which is averaged out in the structure that is given."]}, "run_times": {"this_property": ["Our DFT code, r²SCAN single point with density of states (34 atoms, 5×5×5 k-mesh, 9×9×9 k-mesh for the density of states, spin-polarised): 58 s on 16 vCPUs (AMD EPYC)."]}}